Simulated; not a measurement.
{"formula": "Sr3GaN3", "space_group": "P6_3/m", "property": "point defect", "of": {"defect": "La on Sr's site"}, "method": {"name": "HSE06 supercell at one k-point, with the atoms held where r²SCAN left them after a search in PBEsol, and corrected for its size", "program": "VASP 6.6.1, with our DFT code for the band gap and the permittivities, and pydefect 0.10.1 for the correction"}, "notes": ["Charges from +1 to −1 were calculated, in a supercell of 84 atoms whose images lie 10.8 Å apart. There, at one mean-value k-point, away from Γ, VASP relaxed ten defect structures with PBEsol, and then, with r²SCAN, the best at each charge that the defect held. A relaxation stops, often at its first step in the second functional, once it is predicted to gain under 4 meV more in the first or 8 meV in the second, and that gain is counted. One that runs out of steps may have up to 50 meV left. The size correction (after Kumagai and Oba) uses a static permittivity of 13.7 to 14.3 by axis.", "Only the nearest neighbours are listed, so longer bonds may be left out.", "A shallow level's depth isn't the hybrid's own, since the model takes its mass and permittivity from the study in r²SCAN."], "caution": "Some of these results are doubtful; see the notes after them.", "structure": {"cell": {"a": 7.57, "c": 5.408}, "sites": [["Sr", "6h", 0.358, 0.0719, 0.25], ["Ga", "2c", "1/3", "2/3", 0.25], ["N", "6h", 0.0956, 0.693, 0.25]], "relaxed_in": "r²SCAN", "starting_structure": "a measured one from the Crystallography Open Database"}, "values": {"host_band_gap_eV": 1.42, "stable_charges": [1, 0], "transition_levels": [{"charges": "+1/0", "above_valence_band_eV": 1.41, "below_conduction_band_eV": 0.02, "kind": "shallow donor"}]}, "ground_state": {"method": "r²SCAN", "program": "our DFT code", "energy_above_hull_meV_per_atom": 0, "magnetic_order": "none"}, "notes_on_the_results": {"notes": ["VASP then ran HSE06 on two of the defect's structures and on the perfect cell, with the atoms held. Those are the states that were stable in r²SCAN or might become so, with any other spin that lay lowest in PBEsol but that neither of the two could hold, and the hybrid hasn't tested any other charge. The valence-band top is the perfect cell's highest level, moved by r²SCAN's step from its k-point to the true top, and the gap of 1.4 eV is HSE06's by our DFT code.", "As the Fermi level rises through the gap, the defect's charge goes from +1 to 0. (+1/0) is shallow: no deeper state of its electron was found, and a hydrogen-like model with a calculated band mass of 0.24 free-electron masses binds it by roughly 0.017 eV. No negative state was found to be stable in the gap.", "Counting from the valence-band top, the study from r²SCAN's energies, in the same gap, has (+1/0) shallow, about 0.017 eV from the conduction-band bottom by a hydrogen-like model.", "At a charge of +1, it has 5 N at 2.39 to 2.69 Å and 1 Ga at 2.94 Å, where Sr had 5 N at 2.55 to 2.72 Å and 1 Ga at 2.98 Å.", "In HSE06 some of the charge is in a band at a charge of 0, so that state is left out.", "Where La has a partly filled d or f shell, its levels are less sure, since its structures and spins come from semilocal functionals, and a hybrid too can misplace such a shell. At a charge of −1 the extra electrons spread widely from each of the search's usual starting structures that settled in PBEsol, whose conduction band lies too low. So four distorted starting structures were relaxed again at a k-point where that band lies 0.67 eV higher. None gave a settled structure with those electrons localised in the gap. A DX centre isn't ruled out.", "These further numbers aren't settled. A state at a charge of 0 isn't counted, since some of the charge is in a band. If it is counted, then by HSE06's own states, at +1 and 0, (+1/0) lies 0.33 eV inside the conduction band. The energy of so spread an electron depends on the cell. At its one k-point, the perfect crystal's lowest empty level lies 0.60 eV above the conduction-band bottom, and the electron gains up to 0.08 eV by exchange with itself.", "The remaining notes are on the crystal's structure and ground state.", "At its size, the gap in r²SCAN is typically 20 to 40% too narrow, by our tests, and can be under half the real one."], "on_the_method": {"known_error": "Twenty donors' levels were 0.13 eV from measured ones on average, but the eight deeper than 0.1 eV were 0.3 off and the worst 1.2."}}, "run_times": {"this_property": ["Our DFT code, r²SCAN single point (14 atoms, 45 k-points): 5 s on 4 vCPUs (Intel Xeon 6975P-C).", "Our DFT code, HSE06 single point with band energies (14 atoms, 80 k-points, bands at 1 k-point): 49 s on 16 vCPUs (AMD EPYC).", "Our DFT code, r²SCAN single point with band energies (14 atoms, 96 k-points, bands at 4 k-points): 10 s on 4 vCPUs (AMD EPYC).", "Our DFT code, r²SCAN DFPT Γ-point phonons, permittivity and Born charges with their ground state (14 atoms, 96 k-points, further k-points of its own for the field's response): 2.0 min on 4 vCPUs (AMD EPYC 9R45).", "pydefect, finite-size charge corrections, 14 runs: 2 to 4 s each on 4 vCPUs (AMD EPYC), summing to 38 s.", "Its runs, timed or not, include those on the perfect crystal, and the semilocal search for the defect's structures."]}}